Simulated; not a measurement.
{"formula": "MgCdNp2O8", "space_group": "Cmmm", "property": "relaxed structure and formation energy", "method": {"name": "r²SCAN", "program": "dft", "known_error": "On compounds of Pa to Cm in our tests, with or without rVV10, it missed over 50 measured formation enthalpies by 0.07 to 0.08 eV per atom and 147 volumes by 2.2% on average."}, "notes": ["A learned potential took the relaxation's first steps, and DFT finished it. No distortion of lower symmetry was looked for, except any that an order of spins or orbitals brings, so the crystal may be unstable against one.", "The values with spin–orbit coupling rest on a further run, with no atom moved and the spins started along c. All the others leave it out. With Pa to Cm we haven't tested the coupling's effect on the formation energy against measurement, and it can differ much between functionals and between programs.", "The hull is built from a list of measured and predicted phases of these elements, in the same method. Most of those were relaxed by a learned potential and then loosely by DFT, which in a few left the potential's cell as it was.", "In our tests the cohesive energies of Th to Cm missed by up to 1 eV per atom.", "A label such as O1 counts that element's sites, in the structure's order.", "The formation energy is relative to hcp Mg, hcp Cd, α-Np and O₂ molecules.", "Our list of phases has no other structure of this formula, so none was compared.", "A partly filled 5f shell has several states in r²SCAN, and a calculation can end in one that is up to 0.1 eV per atom above the lowest, with another gap and another ranking of the magnetic orders.", "The moments on neptunium are the spins alone, without the orbital moment, which opposes the spin and is usually as large or larger. The real moments on neptunium, and their order, may be quite different, or they may vanish.", "Neptunium has no stable isotope, so this crystal is radioactive.", "Its gap is called direct or indirect in the zone of the magnetic cell, which is twice as large as the crystal's primitive cell and folds its bands. r²SCAN puts the filled 5f levels of neptunium too high and the empty ones too low, so the real gap may be much wider than r²SCAN's, as it was by 1.5 to 2 eV in our tests of three dioxides.", "With spin–orbit coupling a gap in r²SCAN is usually too narrow, so it needn't be nearer the real one than the gap without.", "r²SCAN can choose the wrong magnetic order, or give one to a crystal that really has none."], "structure": {"cell": {"a": 6.628, "b": 6.867, "c": 6.946}, "sites": [["Mg", "2a", 0, 0, 0], ["Cd", "2d", 0, 0, 0.5], ["Np", "4l", 0, 0.5, 0.2457], ["O", "4i", 0, 0.3094, 0], ["O", "4j", 0, 0.3182, 0.5], ["O", "8o", 0.2103, 0, 0.2346]], "relaxed_in": "r²SCAN", "before_relaxation": {"source": "a calculated one from the Alexandria database", "space_group": "Cmmm", "cell": {"a": 6.738, "b": 6.99, "c": 6.956}, "sites": [["Mg", "2a", 0, 0, 0], ["Cd", "2d", 0, 0, 0.5], ["Np", "4l", 0, 0.5, 0.2459], ["O", "4i", 0, 0.3122, 0], ["O", "4j", 0, 0.3205, 0.5], ["O", "8o", 0.2106, 0, 0.2338]]}}, "values": {"formation_energy_eV_per_atom": -2.749, "energy_above_hull_meV_per_atom": 8, "cohesive_energy_eV_per_atom": 5.6, "band_gap_eV": 1.4, "gap_is_direct": false, "least_direct_gap_eV": 1.45, "density_g_per_cm3": 7.76, "volume_Å3_per_atom": 13.17, "magnetic_order": "antiferromagnetic", "kind_of_order_is_decided_in_this_method": true, "net_moment_μB_per_formula_unit": 0.0, "formation_energy_with_spin_orbit_eV_per_atom": -2.79, "band_gap_with_spin_orbit_eV": 1.16, "dimensions_of_bonding": 3, "is_polar": false, "nearest_neighbours_Å": {"Np–O": 1.92, "Mg–O": 2.12, "Cd–O": 2.18}, "neighbours": {"Mg": "6 O (2 at 2.12 and 4 at 2.14 Å) [MgO₆ octahedron, angles 81 to 99°]", "Cd": "6 O (2 at 2.18 and 4 at 2.31 Å) [CdO₆ octahedron, angles 74 to 106°]", "Np": "6 O (2 at 1.92, 2 at 2.15 and 2 at 2.16 Å) [NpO₆ octahedron, uneven bonds, angles 71 to 107°]", "O1": "1 Mg at 2.12 Å and 2 Np at 2.15 Å", "O2": "2 Np at 2.16 Å and 1 Cd at 2.18 Å", "O3": "1 Np at 1.92 Å, 1 Mg at 2.14 Å and 1 Cd at 2.31 Å"}, "shortest_distances_of_other_pairs_Å": {"Np–Np": 3.41, "Mg–Cd": 3.47, "Mg–Np": 3.73, "Cd–Np": 3.76}, "lowest_mixture_of_other_formulas": [{"formula": "CdNpO4", "space_group": "Cmmm", "share_of_atoms": 0.5, "formation_energy_eV_per_atom": -2.478, "structure_is_by_analogy": true}, {"formula": "MgNpO4", "space_group": "Cmmm", "share_of_atoms": 0.5, "formation_energy_eV_per_atom": -3.034, "structure_is_by_analogy": true}], "energy_above_that_mixture_meV_per_atom": 8}, "notes_on_the_results": {"notes": ["Through its 6 O, Mg shares edges with 2 Cd, and corners with 8 Np. Through its 6 O, Cd shares edges with 2 Mg, and corners with 8 Np. Through its 6 O, Np shares edges with 2 Np, and corners with 4 Mg and 4 Cd."]}, "run_times": {"relaxation_and_ground_state": ["The learned potential PET-OMat, first guess at the structure, which DFT may not use (12 atoms): 8 s on 4 vCPUs (Intel Xeon).", "r²SCAN single point, 18 runs: from 9 s (12 atoms, 32 k-points, light settings) to 64 s (12 atoms, 256 k-points, spin-polarised) on 4 vCPUs, summing to 7.9 min.", "r²SCAN single point, 15 runs (spin-polarised): from 7 s (24 atoms, 16 k-points, light settings) to 1.9 min (48 atoms, 64 k-points) on 16 vCPUs, summing to 6.3 min.", "r²SCAN relaxation (12 atoms, 72 k-points, spin-polarised, 8 steps): 20 s on 16 vCPUs (AMD EPYC).", "r²SCAN single point with band energies, 4 runs (24 atoms, spin-polarised): from 11 s (16 k-points, bands at 13 k-points) to 47 s (128 k-points, bands at 17 k-points) on 16 vCPUs, summing to 2.0 min.", "r²SCAN+SOC single point with band energies, 2 runs (24 atoms, 16 k-points): 74 s (bands at 13 k-points) and 17 min (with a search for the band edges over many further k-points) on 16 vCPUs.", "Together these used 7.8 vCPU-hours."]}}